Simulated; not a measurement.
{"formula": "LaMgAl", "space_group": "P6_3/mmc", "property": "plasma frequency and Fermi velocity", "method": {"name": "r²SCAN", "program": "The DFT code and BoltzTraP2 26.3.1", "known_error": "In our tests on 28 metals, its plasma frequencies missed the measured ones by 13% in the median and were mostly too high, most of all in the magnets Fe and FeSn, at 1.7 and 2.6 times the measured."}, "notes": ["BoltzTraP2 interpolated the bands from 120 irreducible k-points. The sums over the Fermi surface are at 300 K, without spin–orbit coupling. The plasma frequency is Drude's, unscreened. All electrons are taken to have one mean free path λ, which isn't calculated. Correlations that make electrons heavier are left out."], "structure": {"cell": {"a": 5.279, "c": 6.548}, "sites": [["La", "2c", "1/3", "2/3", 0.25], ["Mg", "2a", 0, 0, 0], ["Al", "2d", "1/3", "2/3", 0.75]], "relaxed_in": "r²SCAN", "starting_structure": "a calculated one from the Alexandria database"}, "values": {"plasma_frequency_eV": 2.47, "rms_fermi_velocity_1e5_m_per_s": 5.01, "resistivity_times_mean_free_path_1e-16_ohm_m2": 43.3, "lowest_plasma_frequency_eV": 2.39, "highest_plasma_frequency_eV": 2.64, "resistivity_times_mean_free_path_along_best_axis_1e-16_ohm_m2": 39.8, "resistivity_times_mean_free_path_along_worst_axis_1e-16_ohm_m2": 45.2}, "ground_state": {"method": "r²SCAN", "program": "dft", "energy_above_hull_meV_per_atom": 66, "magnetic_order": "none"}, "notes_on_the_results": {"notes": ["The plasma frequency is 2.39 eV in the ab plane and 2.64 along c, with a root mean square of 2.47. On their own k-mesh, these sums have 0.25 states per eV and atom at the Fermi level.", "The resistivity times λ is 45.2 × 10⁻¹⁶ Ω m² in the ab plane and 39.8 along c, with a harmonic mean of 43.3.", "The remaining notes are on the crystal's structure and ground state.", "Another structure of this formula, one built by analogy with a form of YMgAl, in space group P-62m, lies 57 meV per atom below the crystal."]}, "run_times": {"this_property": ["r²SCAN single point with band energies, 2 runs (6 atoms, 384 k-points): 13 s (bands at 48 k-points) and 14 s (bands at 120 k-points) on 4 vCPUs (Intel Xeon).", "r²SCAN single point with band energies (6 atoms, 384 k-points, bands at 320 k-points): 24 s on 16 vCPUs (Intel Xeon).", "BoltzTraP2, band interpolation and Boltzmann transport, 2 runs (6 atoms, 3 bands): 3 s (120 irreducible k-points) and 4 s (48 irreducible k-points) on 4 vCPUs (AMD EPYC).", "Together these used 8.7 vCPU-minutes."]}}